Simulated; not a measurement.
{"formula": "BiFeSe", "space_group": "P2_1/c", "property": "relaxed structure and formation energy", "method": {"name": "r²SCAN", "program": "dft", "known_error": "On magnetic metals in our tests, it missed measured formation enthalpies by 0.08 eV per atom and volumes by 2% on average. Its competing phases and elements may have used any of our builds. Put on one zero, their energies agreed within 0.13 meV per atom in nine of ten, but about one magnetic run in fifty ended in another state."}, "notes": ["A learned potential took the relaxation's first steps, and DFT finished it. No distortion of lower symmetry was looked for, except any that an order of spins or orbitals brings, so the crystal may be unstable against one.", "The values with spin–orbit coupling rest on a further run, with no atom moved and the spins started along c. All the others leave it out.", "The hull is built from a list of measured and predicted phases of these elements, in the same method. Most of those were relaxed by a learned potential and then loosely by DFT, which in a few left the potential's cell as it was.", "In our tests the cohesive energies of 22 transition metals missed by 0.4 eV per atom on average, and a compound carries its elements' errors in proportion.", "Without spin–orbit coupling, which lowers free atoms of Tl, Pb, Bi and Po, the cohesive energy is too high.", "The states at the Fermi level are averaged over about 0.1 eV.", "Our list of phases has no other structure of this formula, so none was compared.", "r²SCAN can give a metal moments that are too large, or that the real one lacks, and can choose the wrong order."], "structure": {"cell": {"a": 6.573, "b": 6.55, "c": 6.615, "beta": 112.07}, "sites": [["Bi", "4e", 0.1385, 0.1359, 0.3686], ["Fe", "4e", 0.3063, 0.5113, 0.3001], ["Se", "4e", 0.3428, 0.6348, 0.6611]], "relaxed_in": "r²SCAN", "before_relaxation": {"source": "a calculated one from the Alexandria database", "space_group": "P2_1/c", "cell": {"a": 6.429, "b": 6.249, "c": 6.425, "beta": 114.23}, "sites": [["Bi", "4e", 0.1429, 0.1413, 0.3732], ["Fe", "4e", 0.3022, 0.5167, 0.3028], ["Se", "4e", 0.3571, 0.6422, 0.6666]]}}, "values": {"formation_energy_eV_per_atom": -0.061, "energy_above_hull_meV_per_atom": 214, "cohesive_energy_eV_per_atom": 3.22, "band_gap_eV": 0.0, "states_at_fermi_level_per_eV_per_atom": 0.43, "unenhanced_sommerfeld_coefficient_mJ_per_K2_per_mol_of_atoms": 1.02, "density_g_per_cm3": 8.65, "volume_Å3_per_atom": 21.99, "magnetic_order": "antiferromagnetic", "kind_of_order_is_decided_in_this_method": true, "net_moment_μB_per_formula_unit": 0.0, "formation_energy_with_spin_orbit_eV_per_atom": -0.051, "band_gap_with_spin_orbit_eV": 0.0, "states_at_fermi_level_with_spin_orbit_per_eV_per_atom": 0.29, "dimensions_of_bonding": 3, "is_polar": false, "nearest_neighbours_Å": {"Fe–Se": 2.42, "Bi–Fe": 2.8}, "neighbours": {"Bi": "3 Fe (1 at 2.80, 1 at 2.82 and 1 at 2.83 Å), 2 Se at 2.87 and 3.44 Å and 1 Bi at 3.45 Å [2 more Se at 3.65 to 3.74 Å]", "Fe": "3 Se (1 at 2.42, 1 at 2.45 and 1 at 2.54 Å), 3 Bi (1 at 2.80, 1 at 2.82 and 1 at 2.83 Å) and 1 Fe at 2.91 Å", "Se": "3 Fe (1 at 2.42, 1 at 2.45 and 1 at 2.54 Å) and 2 Bi at 2.87 and 3.44 Å"}, "lowest_mixture_of_other_formulas": [{"formula": "FeSe", "space_group": "P4/nmm", "share_of_atoms": 0.667, "formation_energy_eV_per_atom": -0.411, "structure_is_from": "the Materials Project"}, {"formula": "Bi", "share_of_atoms": 0.333}], "energy_above_that_mixture_meV_per_atom": 214}, "notes_on_the_results": {"notes": ["Through its 3 Se, Fe shares an edge with 1 Fe, and corners with 4 Fe (Fe–Se–Fe 123 to 132°). That count leaves out Bi.", "The formation energy is relative to rhombohedral Bi, ferromagnetic bcc Fe and trigonal Se.", "The relaxed crystal is itself among the listed phases, one built by analogy with a form of FeSbSe."]}, "run_times": {"relaxation_and_ground_state": ["The learned potential PET-OMat, first guess at the structure, which DFT may not use (12 atoms): 9 s on 4 vCPUs (Intel Xeon).", "r²SCAN single point, 2 runs (12 atoms): 16 s (128 k-points, light settings) and 25 s (48 k-points, spin-polarised) on 4 vCPUs (AMD EPYC).", "r²SCAN single point, 18 runs (spin-polarised): from 12 s (12 atoms, 128 k-points, light settings) to 72 s (24 atoms, 180 k-points) on 16 vCPUs, summing to 7.7 min.", "r²SCAN relaxation, 5 runs: from 14 s (12 atoms, 150 k-points, 8 steps) to 69 s (12 atoms, 150 k-points, spin-polarised, 7 steps) on 16 vCPUs, summing to 3.6 min.", "r²SCAN single point with band energies (24 atoms, 180 k-points, bands at 148 k-points, spin-polarised): 2.9 min on 16 vCPUs (AMD EPYC).", "r²SCAN single point with density of states (24 atoms, 50 k-points, 400-point k-mesh for the density of states, spin-polarised): 94 s on 16 vCPUs (Intel Xeon).", "r²SCAN+SOC single point with density of states (24 atoms, 50 k-points, 400-point k-mesh for the density of states): 4.1 min on 16 vCPUs (AMD EPYC).", "Together these used 5.4 vCPU-hours."]}}